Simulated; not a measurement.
{"formula": "Co5PtS8", "space_group": "F-43m", "property": "surface energy and work function", "of": {"face": "(1 1 1)", "terminations": ["half a plane of Co, with Pt at 0.68 Å beneath it as cut", "half a plane of Co, with Co at 0.68 Å and 3 S at 1.43 Å beneath it as cut"]}, "method": {"name": "r²SCAN on a slab", "program": "dft", "known_error": "In our r²SCAN tests on four faces of Fe and Ni, work functions were 0.25 to 1.0 eV too low, and Fe's mean surface energy matched measurement; other magnets' are untested."}, "notes": ["The slab was started in the crystal's magnetic order, and no other was tried at the face.", "The surface stress is rough: in our test on one face of a metal, it went from 0.8 to 1.9 N/m with the mesh and the thickness.", "The moments are sizes, for each element's outermost atoms, however deep those lie. Each is within a sphere whose radius is about 0.4 of its atom's shortest bond, so a change in that bond at the face changes the value by that alone.", "The cut leaves half of one plane on each side, and a face that ends in a whole plane can have very different values.", "The cut breaks 10.3 Co–S (2.23 to 2.27 Å) and 2.6 Pt–S (2.29 Å) bonds per nm², for the two new faces together.", "The slab's two sides differ, so its energy and stress are their means, and any pair of numbers is in the order of the terminations.", "The slab is bare and stoichiometric. A learned potential (PET-OMat) chose its cut and starting positions, from which r²SCAN relaxed it, with its middle held. A reconstruction may have been missed, and no other thickness was tried.", "The values leave out spin–orbit coupling.", "The remaining notes are on the crystal's structure and ground state.", "Without a U, r²SCAN can turn an insulating sulfide or selenide with moments into a metal, as r²SCAN did GaV₄S₈ in our tests, though most such metals had no gap in HSE06 either.", "r²SCAN can give a metal moments that are too large, or that the real one lacks, and can choose the wrong order."], "structure": {"cell": {"a": 9.466}, "sites": [["Co", "4a", 0, 0, 0], ["Co", "16e", 0.625, 0.625, 0.625], ["Pt", "4c", 0.25, 0.25, 0.25], ["S", "16e", 0.3897, 0.3897, 0.3897], ["S", "16e", 0.8641, 0.8641, 0.8641]], "relaxed_in": "r²SCAN", "starting_structure": "a guess, made by putting other elements into another crystal's structure, and relaxing or resizing it with learned potentials", "slab": {"atoms": 56, "thickness_A": 10.9, "surface_cell": {"a": 6.69, "b": 11.59, "gamma": 90.0}}}, "values": {"mean_surface_energy_J_per_m2": 1.08, "work_function_eV": [4.84, 4.84], "mean_tensile_surface_stress_averaged_over_directions_N_per_m": -0.1, "outer_atoms_move_out_from_slab_middle_A": [{"Co": -0.19}, {"Co": -0.77}], "moment_within_spheres_of_topmost_atoms_μB": [{"Co": 1.37}, {"Co": 1.59}], "their_moment_within_spheres_in_the_crystal_μB": [{"Co": 0.09}, {"Co": 0.09}]}, "ground_state": {"method": "r²SCAN", "program": "dft", "energy_above_hull_meV_per_atom": 51, "magnetic_order": "ferromagnetic"}, "notes_on_the_results": {"notes": ["Another cut of this face gives 1.08 J/m², as the mean of its two sides."]}, "run_times": {"this_property": ["The learned potential PET-OMat, first guess at the structure, which DFT may not use (14 atoms): 7 s on 4 vCPUs (AMD EPYC).", "The learned potential PET-OMat, screening and relaxations of candidate slabs, 3 runs (at most 96 atoms): from 67 s (1 face) to 5.9 min (7 faces) on 16 vCPUs (AMD EPYC), summing to 8.8 min.", "r²SCAN relaxation in a fixed cell, 4 runs (spin-polarised, cell with vacuum, 6 steps): from 48 s (28 atoms, 36 k-points) to 10 min (84 atoms, 18 k-points) on 16 vCPUs (AMD EPYC), summing to 23 min.", "r²SCAN single point, 8 runs (spin-polarised): from 35 s (28 atoms, 81 k-points, cell with vacuum) to 12 min (84 atoms, 45 k-points, cell with vacuum) on 16 vCPUs (AMD EPYC), summing to 37 min.", "Together these used 18 vCPU-hours.", "These runs were for 4 cuts of its faces together."]}}